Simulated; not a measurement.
{"formula": "Ti5VMn6", "space_group": "Immm", "property": "electric field gradients and quadrupole couplings", "method": {"name": "r²SCAN", "program": "dft", "known_error": "In our tests on 74 crystals, none a known magnet or with a U, 83 quadrupole couplings lay typically 10% from the measured ones, but small ones can be far off, and in four salts with nearly degenerate d orbitals Fe's Mössbauer splittings were mostly 1.6 to 3 times too large."}, "notes": ["The gradients are for atoms at rest. Vzz is the tensor's principal value of largest size. A coupling is the size of eQVzz/h, for the isotope's tabulated quadrupole moment Q (Stone, IAEA, INDC(NDS)-0833, 2021). A site's number counts its element's sites in the structure's order.", "The gradients are those of the magnetic state, whose order, uneven filling of the orbitals or slight distortion can give a site a gradient or an asymmetry that the structure's symmetry forbids. Where it makes a site's atoms differ, the largest is given. An NQR line leaves out the hyperfine field of that order, which would split it.", "The remaining notes are on the crystal's structure and ground state.", "A non-collinear magnetic order, of which none was calculated, may be lower.", "r²SCAN can give a metal moments that are too large, or that the real one lacks, and can choose the wrong order."], "caution": "Some of these results are doubtful; see the notes after them.", "structure": {"cell": {"a": 4.24, "b": 6.05, "c": 12.826}, "sites": [["Ti", "2a", 0, 0, 0], ["Ti", "4i", 0, 0, 0.3293], ["Ti", "4j", 0.5, 0, 0.1676], ["V", "2d", 0.5, 0, 0.5], ["Mn", "4h", 0, 0.241, 0.5], ["Mn", "8l", 0, 0.2534, 0.163]], "relaxed_in": "r²SCAN", "starting_structure": "a guess, made by putting other elements into another crystal's structure, and relaxing or resizing it with learned potentials"}, "values": {"sites": {"Ti1": {"Vzz_1e21_V_per_m2": -0.7, "asymmetry": 0.87, "isotope": "49Ti", "quadrupole_coupling_size_MHz": 4.17, "highest_NQR_line_MHz": 0.822}, "Ti2": {"Vzz_1e21_V_per_m2": -0.19, "asymmetry": 0.96, "isotope": "49Ti", "quadrupole_coupling_size_MHz": 1.16, "highest_NQR_line_MHz": 0.225}, "Ti3": {"Vzz_1e21_V_per_m2": -0.22, "asymmetry": 0.36, "isotope": "49Ti", "quadrupole_coupling_size_MHz": 1.3, "highest_NQR_line_MHz": 0.275}, "V": {"Vzz_1e21_V_per_m2": -0.3, "asymmetry": 0.13, "Vzz_axis": "along b", "isotope": "51V", "quadrupole_coupling_size_MHz": 0.38, "highest_NQR_line_MHz": 0.081}, "Mn1": {"Vzz_1e21_V_per_m2": -0.62, "asymmetry": 0.97, "isotope": "55Mn", "quadrupole_coupling_size_MHz": 4.92, "highest_NQR_line_MHz": 1.31}, "Mn2": {"Vzz_1e21_V_per_m2": -0.27, "asymmetry": 0.79, "isotope": "55Mn", "quadrupole_coupling_size_MHz": 2.14, "highest_NQR_line_MHz": 0.584}}}, "ground_state": {"method": "r²SCAN", "program": "dft", "energy_above_hull_meV_per_atom": 6, "magnetic_order": "ferrimagnetic"}, "notes_on_the_results": {"notes": ["At V, a coarser mesh of k-points changes the gradient by 6%.", "By Löwdin's projections, V's d orbitals hold 3.93 electrons, and dxy + dx²−y² − (dxz + dyz)/2 − dz² is 0.00, with z along the axis of Vzz. These counts move charge from anions to cations, so they compare only between sites with like neighbours, and to about 0.03 electron. A positive imbalance makes Vzz more positive, but uneven p orbitals, which aren't counted, often outweigh it.", "At Ti1, Ti2, Ti3, Mn1 and Mn2, a coarser mesh of k-points may change the gradient by up to a quarter, or by 0.04 × 10²¹ V/m² where it is small.", "Where the asymmetry is near 1, Vzz's sign and axis say little."]}, "run_times": {"this_property": ["r²SCAN single point with electric field gradients, 2 runs (12 atoms, spin-polarised): 43 s (540 k-points) and 79 s (1,125 k-points) on 16 vCPUs (AMD EPYC).", "r²SCAN single point (12 atoms, 540 k-points, spin-polarised): 61 s on 16 vCPUs (AMD EPYC).", "Together these used 49 vCPU-minutes."]}}